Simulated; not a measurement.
{"formula": "C10H24Cl4CuN4S2", "space_group": "P-1", "property": "band gap and magnetic moments under pressure", "method": {"name": "r²SCAN+rVV10, from cells of slightly less and more volume with the shape and atoms relaxed, at 0 K", "program": "dft", "known_error": "In our tests of r²SCAN on nine mostly stiff crystals without moments, the gap's dE/d ln V was on average 1.0 eV from the measured one and its dE/dP 7 meV per GPa, though a soft crystal's error per GPa can be many times that, and those tests say nothing of a magnet's slopes."}, "notes": ["Its molecules, chains or layers are only weakly bound to one another, so the modulus, and any slope per GPa, is rough.", "The remaining notes are on the crystal's structure and ground state.", "r²SCAN binds monovalent Cu in halides too weakly against divalent Cu and the metal, by 0.3 to 0.5 eV for each Cu atom in our tests against measurement. So it makes the real CuCl, CuBr and CuI unstable, and halides with less Cu too stable.", "Without a U, the gap in r²SCAN+rVV10 of a compound with moments on an open d shell can be several times too narrow.", "r²SCAN+rVV10 can choose the wrong magnetic order, or give one to a crystal that really has none."], "caution": "Some of these results are doubtful; see the notes after them.", "values": {"gap_slope_with_pressure_meV_per_GPa": -7.3, "gap_slope_with_log_volume_eV": 0.1, "least_direct_gap_slope_with_log_volume_eV": 0.12, "log_moment_slope_with_log_volume": null, "hydrostatic_bulk_modulus_GPa": 13.9}, "structure": {"cell": {"a": 7.556, "b": 7.88, "c": 8.728, "alpha": 102.25, "beta": 93.23, "gamma": 114.34}, "sites": [["N", "2i", 0.027, 0.4852, 0.8035], ["N", "2i", 0.3568, 0.6859, 0.8341], ["H", "2i", 0.0559, 0.3964, 0.8602], ["H", "2i", 0.113, 0.5313, 0.2127], ["H", "2i", 0.164, 0.1461, 0.6497], ["H", "2i", 0.2185, 0.0234, 0.4786], ["H", "2i", 0.2911, 0.4387, 0.538], ["H", "2i", 0.3907, 0.0749, 0.8219], ["H", "2i", 0.357, 0.3155, 0.3769], ["H", "2i", 0.3896, 0.6011, 0.8922], ["H", "2i", 0.4218, 0.7399, 0.4347], ["H", "2i", 0.4325, 0.9419, 0.6465], ["H", "2i", 0.4726, 0.8097, 0.8294], ["H", "2i", 0.4873, 0.6156, 0.273], ["Cu", "1a", 0, 0, 0], ["C", "2i", 0.1717, 0.6449, 0.788], ["C", "2i", 0.2785, 0.1096, 0.6016], ["C", "2i", 0.3292, 0.992, 0.6988], ["C", "2i", 0.412, 0.4067, 0.4989], ["C", "2i", 0.4582, 0.2945, 0.6045], ["S", "2i", 0.1006, 0.7867, 0.6959], ["Cl", "2i", 0.218, 0.944, 0.1441], ["Cl", "2i", 0.2433, 0.3044, 0.0069]], "relaxed_in": "r²SCAN+rVV10", "starting_structure": "a measured one from the Crystallography Open Database"}, "ground_state": {"method": "r²SCAN+rVV10", "program": "dft", "energy_above_hull_meV_per_atom": 144, "band_gap_eV": 1.37, "magnetic_order": "antiferromagnetic"}, "notes_on_the_results": {"notes": ["With 2% less and more volume (steps of 0.02 in ln V), and the shape and atoms relaxed, in the same magnetic order, the pressure changes by +0.30 and −0.25 GPa, which is a bulk modulus of 13.9 GPa. Each 1% of volume changes a by 0.30%, b by 0.09% and c by 0.61%, and the angles too.", "The r²SCAN+rVV10 gap changes by −2 meV when squeezed and by +2 meV when stretched, so dE/d ln V is 0.10 eV and dE/dP is −7.3 meV per GPa.", "The least direct gap changes by −3 meV when squeezed and by +2 meV when stretched, so its dE/d ln V is 0.12 eV and its dE/dP is −8.7 meV per GPa.", "The moments are too weak for a slope, at 0.025 μB per atom. From the squeezed cell to the stretched one, the integral of the spin density's size is 0.025, 0.025 and 0.025 μB per atom.", "A slope of under 1 eV in the volume is within the method's error, so even its sign is unsure.", "The remaining notes are on the crystal's structure and ground state.", "Its volume ends 5% smaller than in the measured structure from which it began. The calculation leaves out thermal and zero-point expansion."]}, "run_times": {"this_property": ["r²SCAN+rVV10 relaxation in a fixed cell, 11 runs (90 atoms, 60 k-points, spin-polarised): from 75 s (2 steps) to 5.6 min (6 steps) on 16 vCPUs (Intel Xeon), summing to 31 min.", "r²SCAN+rVV10 single point with band energies, 3 runs (90 atoms, 60 k-points, bands at 53 k-points, spin-polarised): 88 s to 2.5 min each on 16 vCPUs (Intel Xeon), summing to 6.2 min.", "Together these used 10 vCPU-hours."]}}